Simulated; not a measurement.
{"formula": "La3Pt2Au3", "space_group": "Cmcm", "property": "Bader charges", "method": {"name": "r²SCAN, with Bader's analysis of the density", "program": "our DFT code", "known_error": "In our tests on over 100 crystals, our DFT code's and VASP's mean charges of an element differed by 0.01 e in the median, and by about 0.3 e at most, in perchlorates, where our DFT code's match a calculation with all the electrons."}, "notes": ["Sites are numbered by element in the order of the structure's list, and are given only where an element's atoms differ by 0.05 e or more.", "A Bader charge is not an oxidation state: in a salt it's usually smaller, and in an alloy it also counts how the atoms share the space.", "Our own script averages the atoms' charges, and gives any maximum of the density on a bond between two like atoms of a non-metal or metalloid to those atoms.", "Electrons between the atoms, as in an electride, count as an atom's unless the density has a maximum there.", "The values leave out spin–orbit coupling."], "values": {"mean_charges_e": {"La": 1.62, "Pt": -1.08, "Au": -0.9}, "charges_of_unlike_sites_e": {"La1": 1.58, "La2": 1.64, "Au1": -1.21, "Au2": -0.74}, "mean_basin_volumes_Å3": {"La": 21.5, "Pt": 24.9, "Au": 26.4}}, "structure": {"cell": {"a": 4.164, "b": 10.723, "c": 17.329}, "sites": [["La", "4c", 0, 0.1618, 0.25], ["La", "8f", 0, 0.4227, 0.102], ["Pt", "8f", 0, 0.2825, 0.623], ["Au", "4c", 0, 0.8841, 0.25], ["Au", "8f", 0, 0.1263, 0.0326]], "relaxed_in": "r²SCAN", "starting_structure": "a calculated one from the Alexandria database"}, "ground_state": {"method": "r²SCAN", "program": "our DFT code", "energy_above_hull_meV_per_atom": 15, "magnetic_order": "none"}, "run_times": {"this_property": ["Our DFT code, r²SCAN single point with Bader charges (16 atoms, 288 k-points): 24 s on 16 vCPUs (AMD EPYC)."]}}